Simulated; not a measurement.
{"fragment": "SiI2CH3", "formula": "SiCH3I2", "face": "ZrSi₂(021)", "about": "Part of a network of reactions for the thermal atomic layer deposition of ZrSi2 on itself. The slab was cut from the crystal at rev-vdW-DF2's lattice (a = 3.698, b = 14.789, c = 3.674 Å), and is 8.9 Å thick, with its lowest 56% of atoms held and Si outermost. In rev-vdW-DF2 it had the lowest surface energy, by only 2.8%, of 36 endings of 9 low-index faces that aren't polar, each in its smallest cell, at chemical potentials midway between those of the film's equilibria with its two neighbouring solids. In rev-vdW-DF2's tests of this slab with Cl, CO and an adatom, a finer k-mesh than the energies' moved an energy of adsorption by up to 0.02 eV (1.3%), a wider cell (where the site was the same) by 0.03 eV (2.3%), and more held layers by 0.10 eV (7.1%), where the percentages are of those energies' mean size. By rev-vdW-DF2's static energies this ending would take up more Si even at the film's Si-poor limit, so a lone fragment here binds to a face that would probably be partly covered.", "method": "Plane-wave PAW DFT. rev-vdW-DF2 made the structures and vibrations, from starts that learned potentials proposed, and r²SCAN+rVV10, optB88-vdW and RPBE are single points on those structures. optB88-vdW is close kin to rev-vdW-DF2, so their agreement shows little, and RPBE has no dispersion, so it binds large fragments too weakly. A star marks what is adsorbed. Each fragment is alone in its cell on a clean face, where a film that grows is crowded and rough. Energies are electronic, with no zero-point energy unless they say so. The slab is Zr18Si36, with its lowest 30 atoms held, in a cell of 0.92 nm² by 25 Å, with a dipole correction. Its k-mesh is 2×2 shifted for structures and 3×3 for energies, which are extrapolated from a Gaussian smearing of 0.2 eV. Each energy had a search for lower electronic states. rev-vdW-DF2's also tested for a magnet, and the other methods have spin only where it found one. Free molecules and solids were relaxed in rev-vdW-DF2 too, in cells and meshes of their own, and each method has one cutoff for them and the slab. Atoms count as bonded within 1.22 times the sum of their covalent radii plus 0.1 Å, and hollows of different stacking aren't told apart. Wavenumbers are with the slab held still, so by the reduced mass the stretch of a bond to one of its atoms is too low, by up to about half where that atom is much the lighter.", "search": "The learned potential PET-MAD relaxed 112 starts, which were made by docking it at random sites. It then tried 64 changes to the lowest. Another learned potential relaxed 144 more starts. DFT relaxed 5 of the proposed structures.", "known_errors": ["Against 9 binding energies of H, O and small molecules on Ru, Rh and Ir, derived from measurements, the mean absolute error was 0.33 eV (29% of the mean size) in rev-vdW-DF2, 0.49 (43%) in r²SCAN+rVV10, 0.33 (29%) in optB88-vdW and 0.29 (25%) in RPBE. In rev-vdW-DF2, all of them were too strong. RPBE's error is mostly that of NH₃ and two alkanes, which it binds too weakly or not at all. In rev-vdW-DF2, 7 differences between them of over 0.2 eV (0.61 on average) were 25% off, and 100% had the right sign. So rev-vdW-DF2 missed our pass mark (0.2 eV and 25%, with differences under 50% off and 85% right in sign). Trends between faces are barely tested. No measured case had a halogen, a precursor or a large ligand, or was on Mo or a compound.", "A random 75 early fragments were searched again, about three times as hard and from another seed. In rev-vdW-DF2 that found a state over 0.1 eV lower (3% of a mean formation energy) in 6 of them, by at most 0.8 eV. The larger ones among them had had about 50 to 65 starts on PET-MAD, where later ones have 112."], "first_starts_that_became_something_else_on_PET-MAD": {"SiICH3* + I*": 22, "SiCH3* + 2 I*": 12, "CH3* + SiI2*": 1}, "formation_energy_eV": {"reaction": "CH4(g) + SiH4(g) + 2 HI(g) → SiI2CH3* + 3.5 H2(g)", "rev-vdW-DF2": -2.65, "r²SCAN+rVV10": -2.74, "optB88-vdW": -2.69, "RPBE": -1.21, "range": "1.53 eV, 66% of their mean size (0.09 eV without RPBE)", "signs": "agree"}, "in_rev-vdW-DF2": {"bonded": "Si to 1 Si; I to 1 Zr (×2)", "bonds_to_the_slab_Å": {"Si5–Si(s)": [2.3], "I6–Zr(s)": [3.38], "I7–Zr(s)": [3.54]}, "own_bonds_Å": {"C1–H2": 1.1, "C1–H3": 1.1, "C1–H4": 1.1, "C1–Si5": 1.87, "Si5–I6": 2.56, "Si5–I7": 2.51}, "bader_charge_e": -0.34, "bader_charges_e": {"C1": -0.73, "H2": 0.04, "H3": 0.04, "H4": 0.04, "Si5": 1.21, "I6": -0.44, "I7": -0.49}, "work_function_eV": {"clean": 4.95, "with_it": 4.35}, "d_band_centre_of_the_bonded_atoms_when_clean_eV": 1.3, "largest_move_of_a_slab_atom_Å": 0.27, "wavenumbers_cm-1": "26 31 38 43 51 77 140 149 190 211 299 338 682 761 768 1219 1382 1386 2934 3020 3024", "poses_and_their_eV_above_it_on_the_structures_mesh": [["Si to 1 Si; I to 1 Zr (×2)", 0.0], ["Si to 1 Si; I to 1 Zr; I to 1 Si and 1 Zr", 0.13]], "structure_Å": "C1 0.00 0.00 2.72; H2 0.02 1.09 2.58; H3 0.98 -0.42 2.43; H4 -0.19 -0.23 3.78; Si5 -1.35 -0.74 1.66; I6 -1.32 -3.25 2.11; I7 -3.53 0.23 2.47; Si(s) -1.39 -0.86 -0.64; Zr(s) -0.83 -3.58 -1.22; Zr(s) -3.74 0.62 -1.05"}, "run_times": ["a search for a fragment's poses with the learned potential PET-MAD (61 atoms): 237 s on 16 vCPUs (AMD EPYC).", "relaxations with a learned potential, and not DFT (61 atoms): 19 s on one shared H100.", "rev-vdW-DF2 relaxation of a slab, 6 runs (54 to 61 atoms): 18 to 150 s each on 16 vCPUs (AMD EPYC, Intel Xeon).", "rev-vdW-DF2 single point on a slab, with a search for lower electronic states, 3 runs (54 to 61 atoms): 11 to 159 s each on 16 vCPUs (AMD EPYC, Intel Xeon).", "r²SCAN+rVV10 single point on a slab, with a search for lower electronic states, 2 runs (54 to 61 atoms): 84 to 105 s each on 16 vCPUs (AMD EPYC, Intel Xeon).", "optB88-vdW single point on a slab, with a search for lower electronic states, 2 runs (54 to 61 atoms): 50 to 58 s each on 16 vCPUs (Intel Xeon).", "RPBE single point on a slab, with a search for lower electronic states, 2 runs (54 to 61 atoms): 16 to 25 s each on 16 vCPUs (AMD EPYC).", "rev-vdW-DF2 force constants of an adsorbate by finite differences in the DFT code, 2 runs (61 atoms): 135 to 220 s each on 16 vCPUs (AMD EPYC)."]}